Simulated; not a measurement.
{"formula": "AlO(OH)", "space_group": "Cmc2_1", "property": "relaxed structure and formation energy", "method": {"name": "r²SCAN+rVV10", "program": "dft", "known_error": "On layered crystals in our tests, it missed measured formation enthalpies by 0.08 eV per atom and volumes by 1.9% on average. Its competing phases and elements may have used any of our builds. Put on one zero, their energies agreed within 0.13 meV per atom in nine of ten, but about one magnetic run in fifty ended in another state."}, "notes": ["A learned potential took the relaxation's first steps, and DFT finished it. No distortion of lower symmetry was looked for, except any that an order of spins or orbitals brings, so the crystal may be unstable against one.", "The hull is built from a list of measured and predicted phases of these elements, in the same method. Most of those were relaxed by a learned potential and then loosely by DFT, which in a few left the potential's cell as it was.", "The formation energy leaves out zero-point energy, which matters with so much hydrogen.", "A label such as O1 counts that element's sites, in the structure's order.", "The formation energy is relative to fcc Al, O₂ molecules and H₂ molecules.", "A real form can lie above another if it is made at high pressure or temperature. DFT can also misrank two forms, as r²SCAN puts rutile above anatase, and hcp Co above bcc.", "The gap in r²SCAN+rVV10 is typically 20 to 30% too narrow, by our tests."], "structure": {"cell": {"a": 2.86, "b": 11.986, "c": 3.696}, "sites": [["Al", "4a", 0, 0.1811, 0], ["O", "4a", 0, 0.2089, 0.5005], ["O", "4a", 0, 0.4214, 0.496], ["H", "4a", 0, 0.479, 0.6886]], "relaxed_in": "r²SCAN+rVV10", "before_relaxation": {"source": "a measured one from the Crystallography Open Database", "space_group": "Cmc2_1", "cell": {"a": 2.876, "b": 12.24, "c": 3.709}, "sites": [["Al", "4a", 0, 0.1834, 0], ["O", "4a", 0, 0.2099, 0.4813], ["O", "4a", 0, 0.4182, 0.4844], ["H", "4a", 0, 0.4798, 0.6304]]}}, "values": {"formation_energy_eV_per_atom": -2.536, "energy_above_hull_meV_per_atom": 14, "cohesive_energy_eV_per_atom": 5.48, "band_gap_eV": 6.15, "gap_is_direct": true, "least_direct_gap_eV": 6.15, "density_g_per_cm3": 3.14, "volume_Å3_per_atom": 7.92, "magnetic_order": "none", "dimensions_of_bonding": 2, "is_polar": true, "nearest_neighbours_Å": {"O–H": 0.99, "Al–O": 1.88}, "neighbours": {"Al": "6 O (2 at 1.88, 2 at 1.89 and 2 at 1.94 Å) [AlO₆ octahedron, angles 83 to 99°]", "O1": "4 Al (2 at 1.88 and 2 at 1.94 Å)", "O2": "1 H at 0.99 Å and 2 Al at 1.89 Å (Al–O–Al 99°)", "H": "1 O at 0.99 Å, facing 1 O at 1.65 Å (O–H···O 178°)"}, "shortest_distances_of_other_pairs_Å": {"Al–Al": 2.86}, "lowest_mixture_of_other_formulas": [{"formula": "Al(OH)3", "space_group": "P2_12_12_1", "share_of_atoms": 0.583, "formation_energy_eV_per_atom": -1.926, "structure_is_from": "the Materials Project"}, {"formula": "Al2O3", "space_group": "R-3c", "share_of_atoms": 0.417, "formation_energy_eV_per_atom": -3.369, "structure_is_from": "the Materials Project"}], "energy_above_that_mixture_meV_per_atom": -8}, "measured": ["Measured at an unlisted temperature: a = 2.876 Å, b = 12.240 Å and c = 3.709 Å (Acta Chemica Scandinavica A 36, 303, 1982; COD 9017380). The relaxed volume is 3.0% smaller. In the measured cell, the relaxed fractional coordinates put every atom but H within 0.05 Å of its measured place, and every H within 0.18 Å. A measured place of H is often rough, above all where it was found with X-rays, which hardly see H and put it too near the atom that it is bonded to.", "The measured enthalpy of formation is −2.576 eV per atom, for the bulk, without the surface enthalpy, by high-temperature oxide-melt calorimetry, taken here to be of the form with space group Cmc2_1 (Majzlan et al., Clays and Clay Minerals, 2000).", "The measured heat capacity is 13.56 J/(K·mol of atoms), at 298.15 K, by calorimetry (assessed by Schrödle et al., Geochimica et Cosmochimica Acta, 2010).", "The measured standard entropy is 9.3 J/(K·mol of atoms), at 298.15 K, from heat capacity measurements (Hemingway et al., American Mineralogist, 1991).", "A measured enthalpy of formation is usually for about 298 K, and from the elements in their standard states. It includes zero-point motion and the heat that the compound and its elements take up from 0 K, which a calculated formation energy leaves out.", "Measured on Al2O3(H2O) (phase not stated): density 3.014 g/cm³.", "Measured on AlO(OH) (diaspore, Pnma): density 3.4 g/cm³ (specific gravity).", "Measured on AlO(OH) (phase not stated): density 3.01 g/cm³.", "Measured: formation enthalpy -994.2 kJ/mol (powder, 298 K, high-temperature oxide-melt drop solution calorimetry).", "Measured: formation enthalpy -996.1 kJ/mol (calorimetry).", "Measured: formation enthalpy -995.3 kJ/mol (powder, high-temperature oxide-melt calorimetry).", "Measured: volume 8.16 Å³/atom (diffraction)."], "notes_on_the_results": {"notes": ["Through its 6 O, Al shares edges with 6 Al, and corners with 2 Al (Al–O–Al 160°).", "The strongest bonds, judged by their lengths, form layers, and the shortest contact between those is O–H at 1.65 Å. Between atoms other than H it is O–O at 2.64 Å.", "The crystal lies 14 meV per atom above another structure of this formula, a measured one (COD 9005758) in space group Pnma. That structure has a formation energy of −2.550 eV per atom and 7.3 Å³ per atom, and is listed with 16 atoms in its primitive cell. On its own mesh of k-points, that structure's gap is 6.6 eV in r²SCAN+rVV10.", "The Al(OH)₃ in the mixture lies 12 meV per atom below a measured form, which is in space group P2_1/c (COD 1200016).", "The relaxed crystal is itself among the listed phases, one from the Materials Project, and the Materials Project or the COD lists a sample in its space group.", "No moments survive from a start with parallel spins.", "The band gap is direct, at Γ. The valence bands are as high at the zone-boundary point k = (0, 1, 0), to within 0.01 eV. Here k is in the reciprocal axes of the conventional cell."]}, "run_times": {"relaxation_and_ground_state": ["r²SCAN+rVV10 single point (8 atoms, 162 k-points, spin-polarised): 10 s on 4 vCPUs (AMD EPYC).", "r²SCAN+rVV10 relaxation (8 atoms, 162 k-points, 8 steps): 10 s on 4 vCPUs (AMD EPYC).", "r²SCAN+rVV10 relaxation (8 atoms, 640 k-points, 2 steps): 8 s on 16 vCPUs (AMD EPYC).", "r²SCAN+rVV10 single point with band energies, 2 runs (8 atoms, 162 k-points): 6 s (bands at 16 k-points) and 8 s (bands at 190 k-points) on 4 vCPUs (AMD EPYC).", "Together these used 4.4 vCPU-minutes."]}}